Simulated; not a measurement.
{"formula": "CsGaSnS4", "space_group": "P2_1/m", "property": "Bader charges", "method": {"name": "r²SCAN+rVV10, with Bader's analysis of the density", "program": "our DFT code", "known_error": "In our tests on over 100 crystals, our DFT code's and VASP's mean charges of an element differed by 0.01 e in the median, and by about 0.3 e at most, in perchlorates, where our DFT code's match a calculation with all the electrons."}, "notes": ["Sites are numbered by element in the order of the structure's list, and are given only where an element's atoms differ by 0.05 e or more.", "A Bader charge is not an oxidation state: in a salt it's usually smaller, and in an alloy it also counts how the atoms share the space.", "Our own script averages the atoms' charges, and gives any maximum of the density on a bond between two like atoms of a non-metal or metalloid to those atoms.", "The values leave out spin–orbit coupling.", "The remaining notes are on the crystal's structure and ground state.", "The gap in r²SCAN+rVV10 is typically 20 to 30% too narrow, by our tests."], "structure": {"cell": {"a": 6.171, "b": 7.354, "c": 9.329, "beta": 106.49}, "sites": [["Cs", "2e", 0.2299, 0.25, 0.4031], ["Ga", "2e", 0.6624, 0.25, 0.8163], ["Sn", "2e", 0.1723, 0.25, 0.8302], ["S", "2e", 0.8276, 0.25, 0.6233], ["S", "2e", 0.9773, 0.25, 1.0177], ["S", "4f", 0.4173, 0.0103, 0.7939]], "relaxed_in": "r²SCAN+rVV10", "starting_structure": "a calculated one from the Alexandria database"}, "values": {"mean_charges_e": {"Cs": 0.85, "Ga": 1.3, "Sn": 1.6, "S": -0.94}, "charges_of_unlike_sites_e": {"S1": -1.03, "S2": -0.88, "S3": -0.92}, "mean_basin_volumes_Å3": {"Cs": 38.6, "Ga": 12.4, "Sn": 18.2, "S": 33.4}}, "ground_state": {"method": "r²SCAN+rVV10", "program": "our DFT code", "energy_above_hull_meV_per_atom": 71, "magnetic_order": "none"}, "run_times": {"this_property": ["Our DFT code, r²SCAN+rVV10 single point with Bader charges (14 atoms, 96 k-points): 26 s on 16 vCPUs (Intel Xeon)."]}}